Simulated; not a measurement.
{"formula": "Sr3SbI3", "space_group": "Pm-3m", "property": "refractive index and optical absorption", "method": {"name": "r²SCAN+rVV10 by independent particles, moved to HSE06's gap, without excitons, local fields, phonons or spin–orbit coupling", "program": "dft", "known_error": "In our tests on 54 crystals with direct gaps over 1.2 eV, it missed the refractive index measured below the gap by 3% on average, while Abbe numbers were about a quarter too high, and absorption near the edge was often only half the measured."}, "notes": ["The onsets share the error of HSE06's gap. In our tests on 150 semiconductors to which it gave 1 to 4 eV, HSE06 missed the measured gap by 0.3 eV on average, and was up to about 1 eV too narrow in ionic ones.", "The remaining notes are on the crystal's structure and ground state.", "The gap in r²SCAN+rVV10 is typically 20 to 30% too narrow, by our tests.", "With spin–orbit coupling a gap in r²SCAN+rVV10 is usually too narrow, so it needn't be nearer the real one than the gap without."], "caution": "Some of these results are doubtful; see the notes after them.", "structure": {"cell": {"a": 6.637}, "sites": [["Sr", "3c", 0, 0.5, 0.5], ["Sb", "1b", 0.5, 0.5, 0.5], ["I", "3d", 0.5, 0, 0]], "relaxed_in": "r²SCAN+rVV10", "starting_structure": "a calculated one from the Open Quantum Materials Database"}, "values": {"refractive_index_at_long_wavelengths": 2.24, "electronic_permittivity": 5.0, "refractive_index_at_589_nm": 2.62, "abbe_number": null, "onset_of_direct_absorption_at_1_per_μm_eV": 1.93, "onset_above_band_gap_eV": 0.01, "onset_of_direct_absorption_at_10_per_μm_eV": 2.44, "direct_absorption_at_589_nm_per_μm": 5.2, "efficiency_of_an_ideal_solar_cell_0.5_μm_thick_by_direct_absorption_percent": 24.0}, "ground_state": {"method": "r²SCAN+rVV10", "program": "dft", "energy_above_hull_meV_per_atom": 9, "magnetic_order": "none"}, "notes_on_the_results": {"notes": ["Every transition is moved up by 0.37 eV, which makes the least direct gap 1.93 eV, as in HSE06. That is also its band gap.", "The transition across r²SCAN+rVV10's least direct gap, at Γ, is allowed: its Kane energy 2|p|²/m is 1.94 eV, as a mean over polarisations. Several states lie at each end, and the Kane energy is summed over those at one end.", "Up to 9 eV, the mean ε₂, smoothed by 0.1 eV, has peaks of 4.3 at 4.9 eV, 6.3 at 6.4 eV and 6.2 at 7.8 eV.", "Light of 589 nm lies above the direct gap, so the index there is the real part of a complex one, which we haven't tested and which can change fast with the wavelength. The index rises by 0.0212 from 656 to 486 nm, for an Abbe number of 76.7, which doesn't count, since the crystal absorbs at or near those wavelengths.", "Sunlight (AM1.5G) offers 16.3 mA/cm² above the band gap of 1.93 eV, of which a film 500 nm thick on a mirror, with no reflection at its front, absorbs 16.0. With only the radiative loss of a perfect absorber with that gap, a film's efficiency would be 24.0%.", "Spin–orbit coupling, which is left out, narrows the least direct gap by 0.19 eV, and may move the onsets by as much. The absorption at 589 nm could then be much stronger.", "The remaining notes are on the crystal's structure and ground state.", "The crystal lies 9 meV per atom above another structure of this formula, one from the Materials Project in space group I4_132."]}, "run_times": {"this_property": ["HSE06 single point (7 atoms, 32 k-points): 9 s on 16 vCPUs (Intel Xeon).", "r²SCAN+rVV10 single point with independent-particle optics (7 atoms, 54 k-points, 112 bands, k·p interpolation between the k-points): 40 s on 4 vCPUs (Intel Xeon).", "r²SCAN+rVV10 single point with independent-particle optics (7 atoms, 54 k-points, 1 k-point for the optics, 32 empty bands): 22 s on 4 vCPUs (Intel Xeon).", "Together these used 6.5 vCPU-minutes."]}}